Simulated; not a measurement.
{"formula": "CuCl", "space_group": "F-43m", "property": "the elastic constants, and the bulk, shear and Young's moduli", "method": {"name": "small strains, starting from the crystal as relaxed in PBEsol", "program": "our DFT code", "run_in": "PBEsol", "as_run": ["Our DFT code strained the relaxed crystal, in PBEsol."], "in_general": "The cell is strained slightly along each independent direction, its atoms are relaxed, and the elastic constants are read from the stresses, in the ground state's own method and magnetic order. The moduli are Hill's means for a dense polycrystal at 0 K. They say how a perfect crystal gives at first, and nothing of when it yields or breaks. Our DFT code, VASP or ABINIT gives the forces and stresses, and our own scripts fit the constants to them. Outside our DFT code they also relax the atoms, and they correct VASP's stress for its cutoff."}, "notes": ["Our DFT code strained the relaxed crystal, in PBEsol."], "structure": {"cell": {"a": 5.29}, "sites": [["Cu", "4a", 0, 0, 0], ["Cl", "4c", 0.25, 0.25, 0.25]], "relaxed_in": "PBEsol", "starting_structure": "a measured one from the Crystallography Open Database"}, "values": {"bulk_modulus_in_GPa": 63, "shear_modulus_in_GPa": 11, "Young's_modulus_in_GPa": 32}, "notes_on_the_results": {"notes": ["Elastic constants in GPa (atoms relaxed under strains of about 1%): C₁₁ = 71.1, C₁₂ = 58.5, C₄₄ = 16.3.", "A polycrystal, by Hill's mean: bulk modulus 62.7 GPa, shear modulus 11.2 GPa, Young's modulus 31.6 GPa, Poisson's ratio 0.42."]}, "run_times": {"this_calculation": ["Our DFT code, PBEsol relaxation in a fixed cell for the elastic constants, 2 runs (2 atoms, 11×11×11 k-mesh, 3 steps): 7 to 9 s each on 4 vCPUs (Intel Xeon)."]}}